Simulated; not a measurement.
{"formula": "Y2Cu4GaAl3", "space_group": "P-4m2", "property": "electric field gradients and quadrupole couplings", "method": {"name": "r²SCAN", "program": "dft", "known_error": "In our tests on 74 crystals, 83 quadrupole couplings of various elements lay typically 10% from the measured ones, and within 25% four times in five, though small ones can be far off."}, "notes": ["The gradients are for atoms at rest. Vzz is the tensor's principal value of largest size. A coupling is the size of eQVzz/h, for the isotope's tabulated quadrupole moment Q (Stone, IAEA, INDC(NDS)-0833, 2021). A site's number counts its element's sites in the structure's order.", "At Y, Ga, Al1 and Al2, a coarser mesh of k-points may change the gradient by up to a quarter, or by 0.04 × 10²¹ V/m² where it is small."], "caution": "Some of these results are doubtful; see the notes after them.", "structure": {"cell": {"a": 4.112, "c": 10.056}, "sites": [["Y", "2g", 0, 0.5, 0.2486], ["Cu", "1a", 0, 0, 0], ["Cu", "1b", 0.5, 0.5, 0], ["Cu", "2g", 0, 0.5, 0.6346], ["Ga", "1c", 0.5, 0.5, 0.5], ["Al", "1d", 0, 0, 0.5], ["Al", "2g", 0, 0.5, 0.8727]], "relaxed_in": "r²SCAN", "starting_structure": "a calculated one from the Alexandria database"}, "values": {"sites": {"Y": {"Vzz_1e21_V_per_m2": 3.04, "asymmetry": 0.4}, "Cu1": {"Vzz_1e21_V_per_m2": -1.17, "asymmetry": 0.0, "Vzz_axis": "along c", "isotope": "63Cu", "quadrupole_coupling_size_MHz": 6.21, "highest_NQR_line_MHz": 3.11}, "Cu2": {"Vzz_1e21_V_per_m2": -1.24, "asymmetry": 0.0, "Vzz_axis": "along c", "isotope": "63Cu", "quadrupole_coupling_size_MHz": 6.62, "highest_NQR_line_MHz": 3.31}, "Cu3": {"Vzz_1e21_V_per_m2": 1.32, "asymmetry": 0.65, "Vzz_axis": "along c (towards a neighbouring Al)", "isotope": "63Cu", "quadrupole_coupling_size_MHz": 7.02, "highest_NQR_line_MHz": 3.75}, "Ga": {"Vzz_1e21_V_per_m2": -1.95, "asymmetry": 0.0, "isotope": "69Ga", "quadrupole_coupling_size_MHz": 8.06, "highest_NQR_line_MHz": 4.03}, "Al1": {"Vzz_1e21_V_per_m2": -1.36, "asymmetry": 0.0, "isotope": "27Al", "quadrupole_coupling_size_MHz": 4.81, "highest_NQR_line_MHz": 1.44}, "Al2": {"Vzz_1e21_V_per_m2": 0.33, "asymmetry": 0.18, "isotope": "27Al", "quadrupole_coupling_size_MHz": 1.18, "highest_NQR_line_MHz": 0.352}}}, "ground_state": {"method": "r²SCAN", "program": "dft", "energy_above_hull_meV_per_atom": 60, "magnetic_order": "none"}, "notes_on_the_results": {"notes": ["At Cu1, a coarser mesh of k-points changes the gradient by 5%.", "By Löwdin's projections, Cu1's d orbitals hold 9.71 electrons, and dxy + dx²−y² − (dxz + dyz)/2 − dz² is +0.01, with z along the axis of Vzz; Cu2's d orbitals hold 9.71 electrons, and dxy + dx²−y² − (dxz + dyz)/2 − dz² is +0.01, with z along the axis of Vzz; Cu3's d orbitals hold 9.69 electrons, and dxy + dx²−y² − (dxz + dyz)/2 − dz² is 0.00, with z along the axis of Vzz. These counts move charge from anions to cations, so they compare only between sites with like neighbours, and to about 0.03 electron. A positive imbalance makes Vzz more positive, but uneven p orbitals, which aren't counted, often outweigh it."]}, "run_times": {"this_property": ["r²SCAN single point with electric field gradients, 2 runs (10 atoms): 16 s (1,152 k-points) and 24 s (2,312 k-points) on 16 vCPUs (AMD EPYC).", "r²SCAN single point (10 atoms, 576 k-points): 50 s on 4 vCPUs (AMD EPYC).", "Together these used 14 vCPU-minutes."]}}